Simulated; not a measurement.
{"formula": "FeCrIrO6", "space_group": "P-31c", "property": "magnetic moments under pressure", "method": {"name": "r²SCAN+U (U = 2.5 eV on Fe and 1 eV on Cr), from cells of slightly less and more volume with the shape and atoms relaxed, at 0 K", "program": "dft", "known_error": "In our tests of r²SCAN on three strongly magnetic metals, the net moment's fall with pressure was within 12% of the measured one in two of them, but three times too small in YFe₂, and in 29 crystals whose d ln m/d ln V was 1 or more, another meta-GGA found no magnetic order in half, and typically differed by a factor of two in the rest."}, "notes": ["The values leave out spin–orbit coupling.", "The remaining notes are on the crystal's structure and ground state.", "The magnetic orders were compared without spin–orbit coupling, which is strong on Ir, and can change which is lowest.", "r²SCAN+U can choose the wrong magnetic order, or give one to a crystal that really has none."], "caution": "The crystal's structure or ground state is in some doubt; see the notes after the results.", "values": {"log_moment_slope_with_log_volume": 0.49, "hydrostatic_bulk_modulus_GPa": 188}, "structure": {"cell": {"a": 4.92, "c": 8.798}, "sites": [["Fe", "2b", 0, 0, 0], ["Cr", "2c", "1/3", "2/3", 0.25], ["Ir", "2d", "2/3", "1/3", 0.25], ["O", "12i", 0.0012, 0.3429, 0.6285]], "relaxed_in": "r²SCAN+U (U = 2.5 eV on Fe and 1 eV on Cr)", "starting_structure": "a calculated one from the Alexandria database"}, "ground_state": {"method": "r²SCAN+U", "program": "dft", "energy_above_hull_meV_per_atom": 90, "magnetic_order": "ferrimagnetic"}, "notes_on_the_results": {"notes": ["With 2% less and more volume (steps of 0.02 in ln V), and the shape and atoms relaxed, in the same magnetic order, the pressure changes by +3.92 and −3.59 GPa, which is a bulk modulus of 188 GPa. Each 1% of volume changes a by 0.26% and c by 0.48%.", "The integral of the spin density's size, which is 1.01 μB per atom, changes by −1.01% when squeezed and by +0.95% when stretched, so d ln m/d ln V is 0.49. The net moment doesn't change.", "The remaining notes are on the crystal's structure and ground state.", "The Cr ions lie on a symmetry axis and, by a rough count from the net moment, may have their d level partly filled, and no run started from a Jahn–Teller distortion that alternates from ion to ion. So r²SCAN+U could have missed a gap that needs such a distortion, or an order of the orbitals or charges.", "The crystal comes out as a metal with its U, which suits insulators: a U favours moments, and an order of charges or orbitals that would open a gap can be missed.", "Spin–orbit coupling takes the ground state's density of states at the Fermi level from 0.11 to 0.16 per eV per atom."]}, "run_times": {"this_property": ["r²SCAN+U relaxation in a fixed cell, 5 runs (18 atoms, 600 k-points, spin-polarised): from 21 s (1 step) to 47 s (3 steps) on 16 vCPUs (AMD EPYC), summing to 2.8 min."]}}